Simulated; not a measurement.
{"formula": "BiVO4", "space_group": "I4_1/a", "property": "the electronic and static permittivities, Born charges and optical vibrations at Γ", "method": {"name": "the dielectric response, starting from the crystal as relaxed in r²SCAN+D4", "program": "our DFT code", "run_in": "r²SCAN+D4", "as_run": ["Our DFT code calculated the response to a field by perturbation theory in r²SCAN, and the vibrations at Γ from displacements in r²SCAN+D4, for the relaxed crystal."], "by_quantity": ["birefringence: r²SCAN, of the electrons alone, at long wavelengths; in size", "electronic permittivity: r²SCAN", "refractive index: r²SCAN, of the electrons alone, at long wavelengths"], "in_general": "Perturbation theory gives the electronic permittivity and, except in most magnets, the Born charges. Where it can't take the ground state's functional, another stands in. Harmonic vibrations give the ions' part. Against measurements, r²SCAN's electronic permittivity was typically 5% off (HSE06's 2%), at worst 31% high or 66% low, and the top frequency 3%. Across 120 crystals, r²SCAN's static permittivity was typically 4% off below 20, and 21% above. Our DFT code gives the electrons' response and force constants. A repeat uses VASP. Our own scripts take slopes where runs give only forces or Berry phases, impose symmetry and sum rules, find the modes, and apply Gonze and Lee's formulas."}, "notes": ["Our DFT code calculated the response to a field by perturbation theory in r²SCAN, and the vibrations at Γ from displacements in r²SCAN+D4, for the relaxed crystal."], "values": {"electronic_permittivity": "6.49 (in r²SCAN)", "static_permittivity": 65.8, "refractive_index": "2.547 (in r²SCAN)", "birefringence": "0.202 (in r²SCAN)", "lowest_optical_vibration_at_Γ_in_cm⁻¹": 61, "highest_vibration_at_Γ_without_the_longitudinal_shift_in_cm⁻¹": 829, "highest_vibration_at_Γ_with_the_longitudinal_shift_in_cm⁻¹": 892}, "structure": {"origin_choice": 2, "cell": {"a": 5.111, "c": 11.576}, "sites": [["Bi", "4a", 0, 0.25, 0.125], ["V", "4b", 0, 0.25, 0.625], ["O", "16f", 0.1396, -0.0011, 0.296]], "relaxed_in": "r²SCAN+D4", "starting_structure": "a calculated one from the Materials Project"}, "notes_on_the_results": {"notes": ["Electronic permittivity ε∞, with the ions held: 6.83 in the plane of a and b and 5.81 along c, with a mean of 6.49. Well below the gap and above the vibrations, the mean gives a refractive index of 2.547, and the birefringence is 0.202, with the lower index for a field along c.", "Born charges in e, as means over directions: Bi +5.82, V +5.06 (principal values +3.99, +5.59 and +5.59), O −2.72 (principal values −5.00, −2.22 and −0.93).", "Static permittivity, with the ions free and the cell held: 60.8 in the plane of a and b and 75.7 along c, with a mean of 65.8. Of the 59.3 that the ions add to the mean, 31.6 comes from the vibration at 106 cm⁻¹ (kinetic energy 54% O, 27% Bi and 19% V) and 22.1 from that at 70 cm⁻¹ (35% Bi, 35% O and 30% V). The polar vibrations' mean frequency, weighted by what each adds and taken over inverse squares, is 89 cm⁻¹.", "Optical vibrations at Γ, without the longitudinal shift, run from 61 to 829 cm⁻¹, and number 33. The lowest one's kinetic energy is 90% Bi, and the highest one's 100% O. With the field that a long polar wave brings, the highest frequency in any direction is 892 cm⁻¹, and that vibration's kinetic energy is 68% O and 32% V."]}, "run_times": {"this_calculation": ["Our DFT code, r²SCAN+D4 finite-difference Γ-point phonons with their ground state (12 atoms, 128 k-points): 2.3 min on 16 vCPUs (Intel Xeon).", "Our DFT code, r²SCAN DFPT permittivity and Born charges with their ground state (12 atoms, 128 k-points, 128-point k-mesh for the density and further k-points of its own for the field's response): 19 s on 16 vCPUs (AMD EPYC).", "Together these used 42 vCPU-minutes."]}}